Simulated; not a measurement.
{"formula": "Ba4Au3Ge20", "space_group": "Pm-3n", "property": "relaxed structure and ground state", "method": {"name": "r²SCAN+D4", "program": "dft", "in_general": "The crystal is relaxed with density functional theory in a plane-wave PAW code, using r²SCAN+D4, with spin. That is r²SCAN, a meta-GGA functional, with the D4 correction for dispersion forces. DFT starts from a learned potential's guess (PET-MAD or PET-OMat) where that lies near the starting structure, and from the starting structure too where the guess goes far. A few collinear magnetic orders are tried wherever a moment survives, and the relaxation keeps the starting symmetry unless such an order lowers it. All this is at 0 K, for perfectly ordered crystals, without zero-point energy, spin–orbit coupling or a Hubbard U. D4 adds an attraction between pairs of atoms, whose strength goes by their elements, their numbers of neighbours and their estimated charges, and a term for triples. For many elements the pairs' strength can change abruptly with the number of neighbours, which put steps of up to 40 meV per atom in the energies of their measured crystals as we scaled the cells. Such steps turned up with Be, Na, Mg, K, Ca, Cr, Mn, Fe, Co, Ni, Rb, Sr, Tc, Ru, Pd, In, Sn, Cs, Ba, Eu, Re, Os, Tl and Pb, though seldom with some of them. Smaller ones, of up to about 7 meV per atom, also turned up with some of the other elements, most often Mo and W."}, "notes": ["The dispersion term of r²SCAN+D4 can change abruptly with an atom's number of neighbours. As we scaled measured crystals' cells, this put steps of up to 10 meV per atom in the energies of some with Ba. We didn't check this crystal or its elements' references for such a step. One could make its cell and energy wrong."], "values": {"volume_Å3_per_atom": 23.34, "density_g_per_cm3": 6.83, "formation_energy_eV_per_atom": -0.363, "band_gap_eV": 0.0, "magnetic_order": "none"}, "structure": {"cell": {"a": 10.801}, "sites": [["Ba", "2a", 0, 0, 0], ["Ba", "6c", 0.25, 0, 0.5], ["Au", "6d", 0.25, 0.5, 0], ["Ge", "16i", 0.1833, 0.1833, 0.1833], ["Ge", "24k", 0, 0.1169, 0.3084]], "relaxed_in": "r²SCAN+D4", "starting_structure": "a calculated one from the Materials Project", "before_relaxation": {"space_group": "Pm-3n", "cell": {"a": 11.004}, "sites": [["Ba", "2a", 0, 0, 0], ["Ba", "6c", 0.25, 0, 0.5], ["Au", "6d", 0.25, 0.5, 0], ["Ge", "16i", 0.1831, 0.1831, 0.1831], ["Ge", "24k", 0, 0.1167, 0.3086]]}}, "notes_on_the_results": {"notes": ["Relaxed Ba₄Au₃Ge₂₀: space group Pm-3n, 54 atoms in the primitive cell, 23.34 Å³ per atom, 6.83 g/cm³", "Neighbours: Ba1 has 20 Ge (8 at 3.43 and 12 at 3.56 Å). Ba2 has 20 Ge (8 at 3.63, 8 at 4.02 and 4 at 4.19 Å) and 4 Au at 3.82 Å. Au has 4 Ge at 2.52 Å and 4 Ba at 3.82 Å. Ge1 has 4 Ge at 2.50 Å, 4 Ba (1 at 3.43 and 3 at 4.02 Å) and 3 Au at 4.02 Å [9 more Ge at 3.96 to 4.05 Å]. Ge2 has 3 Ge (2 at 2.50 and 1 at 2.52 Å), 1 Au at 2.52 Å and 4 Ba (1 at 3.56, 2 at 3.63 and 1 at 4.19 Å) [11 more Ge at 4.03 to 4.14 Å].", "Formation energy: −0.363 eV per atom, from bcc Ba (space group Im-3m), fcc Au (space group Fm-3m) and Ge (space group Fd-3m).", "Magnetism: no moments survive from a start with parallel spins.", "Band gap (r²SCAN+D4): none, so it is a metal. Its Fermi level lies about 0.1 eV below a gap of about 0.5 eV, with 2 holes between them for every 54 atoms. The density of states at the Fermi level, averaged over about 0.1 eV, is 0.28 per eV per atom."]}, "run_times": {"this_calculation": ["The learned potential PET-MAD, first guess at the structure, which DFT may not use (54 atoms): 13 s on 4 vCPUs (AMD EPYC).", "r²SCAN+D4 single point, 4 runs (54 atoms): from 18 s (32 k-points, light settings) to 39 s (32 k-points, spin-polarised, light settings) on 16 vCPUs, summing to 2.2 min.", "r²SCAN+D4 relaxation (54 atoms, 32 k-points, 4 steps): 60 s on 16 vCPUs (AMD EPYC).", "r²SCAN+D4 single point with band energies (54 atoms, 54 k-points, bands at 19 k-points): 56 s on 16 vCPUs (Intel Xeon).", "Together these used 67 vCPU-minutes."]}}